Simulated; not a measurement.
{"formula": "CrCo4Ga3", "space_group": "P4/mmm", "property": "altermagnetism and spin splitting", "method": {"name": "r²SCAN", "program": "dft", "known_error": "Its classing of a given order agreed with a second analysis for all 137 antiferromagnets in our tests, so it is as sure as the calculated order and structure."}, "notes": ["The remaining notes are on the crystal's structure and ground state.", "r²SCAN puts the magnetic metals Cr, Fe and Co too low in energy beside many of their compounds, so one that has been made can seem unstable, most of all where that element is among its competing phases.", "r²SCAN can give a metal moments that are too large, or that the real one lacks, and can choose the wrong order."], "caution": "The crystal's structure or ground state is in some doubt; see the notes after the results.", "structure": {"cell": {"a": 2.846, "c": 11.455}, "sites": [["Cr", "1a", 0, 0, 0], ["Co", "2h", 0.5, 0.5, 0.1231], ["Co", "2h", 0.5, 0.5, 0.3762], ["Ga", "1b", 0, 0, 0.5], ["Ga", "2g", 0, 0, 0.2467]], "relaxed_in": "r²SCAN", "starting_structure": "a calculated one from the Alexandria database"}, "values": {"is_altermagnet": false, "largest_spin_moment_within_a_sphere_μB": 1.78}, "ground_state": {"method": "r²SCAN", "program": "dft", "energy_above_hull_meV_per_atom": 37, "magnetic_order": "antiferromagnetic", "kind_of_order_is_decided_in_this_method": false}, "notes_on_the_results": {"notes": ["In the calculated order, spins are parallel out to 8.54 Å, and opposed in all of the Co1–Co1 pairs at 8.63 Å and in none at 9.00 Å. That leaves out the Co atoms with smaller moments. An element's sites are numbered as they come in the structure. The real crystal's pattern can be another.", "It isn't an altermagnet, since a translation takes one spin's atoms to the other's, which makes the two spins' bands the same at every k-point. None of the orders that were searched is one.", "The remaining notes are on the crystal's structure and ground state.", "The magnetic order is undecided, since the lowest states are too close to rank with confidence."]}}